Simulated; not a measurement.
{"formula": "C4H8CdO6", "space_group": "P2_1/c", "property": "spin–orbit splittings at the band edges", "method": {"name": "r²SCAN with spin–orbit coupling", "program": "dft", "known_error": "In our tests on 11 semiconductors with no atom heavier than tellurium, r²SCAN's split-off energies were typically 5% under the measured ones (in Carrier and Wei, arXiv:cond-mat/0403409), while its gaps are usually too narrow, and its spin splittings have had only one test against measurement (Sakano et al., arXiv:1205.3005)."}, "notes": ["The bands, and so the gap, were made self-consistent with spin–orbit coupling, with no atom moved.", "The crystal has an inversion, which with time reversal keeps every level twofold, so no band's spins are split.", "Coordinates of k are in the reciprocal axes of the conventional cell.", "The remaining notes are on the crystal's structure and ground state.", "The gap in r²SCAN+rVV10 is typically 20 to 30% too narrow, by our tests."], "structure": {"cell": {"a": 7.572, "b": 12.256, "c": 7.812, "beta": 91.34}, "sites": [["Cd", "4e", 0.1746, 0.0907, 0.0783], ["H", "4e", 0.0377, 0.0052, 0.6751], ["H", "4e", 0.0209, 0.1078, 0.4009], ["H", "4e", 0.2406, 0.6239, 0.2318], ["H", "4e", 0.2957, 0.1635, 0.7611], ["H", "4e", 0.3169, 0.6753, 0.7585], ["H", "4e", 0.3652, 0.0444, 0.7913], ["H", "4e", 0.347, 0.6174, 0.037], ["H", "4e", 0.4165, 0.6795, 0.5615], ["C", "4e", 0.1375, 0.691, 0.5516], ["C", "4e", 0.3132, 0.7183, 0.6355], ["C", "4e", 0.3465, 0.661, 0.1595], ["C", "4e", 0.4838, 0.1338, 0.2459], ["O", "4e", 0.0211, 0.7391, 0.0195], ["O", "4e", 0.0635, 0.0428, 0.3404], ["O", "4e", 0.1124, 0.5907, 0.5135], ["O", "4e", 0.2572, 0.0905, 0.7963], ["O", "4e", 0.3708, 0.2073, 0.21], ["O", "4e", 0.4581, 0.0363, 0.1995]], "relaxed_in": "r²SCAN+rVV10", "starting_structure": "a measured one from the Crystallography Open Database"}, "values": {"r²SCAN_gap_without_the_coupling_eV": 5.06, "r²SCAN_gap_with_the_coupling_eV": 5.06, "valence_top_at": "near k = (0.21, 0, −0.46)", "conduction_bottom_at": "Γ", "valence_spin_splitting_meV": 0, "valence_spin_splitting_coefficient_α_eV_Å": 0, "conduction_spin_splitting_meV": 0, "conduction_spin_splitting_coefficient_α_eV_Å": 0}, "ground_state": {"method": "r²SCAN+rVV10", "program": "dft", "energy_above_hull_meV_per_atom": 73, "magnetic_order": "none"}, "notes_on_the_results": {"notes": ["Without the coupling, neither edge is a threefold level that lies clear of the other bands, so no split-off energy is given."]}, "run_times": {"this_property": ["r²SCAN single point, 2 runs (76 atoms): 9 s (16 k-points) and 22 s (60 k-points) on 16 vCPUs (AMD EPYC).", "r²SCAN single point with band energies, 2 runs (76 atoms, 16 k-points): 13 s (bands at 23 k-points) and 38 s (bands at 47 k-points) on 16 vCPUs (AMD EPYC).", "r²SCAN+SOC single point with band energies (76 atoms, 16 k-points, with a search for the band edges over many further k-points): 42 s on 16 vCPUs (AMD EPYC).", "Together these used 33 vCPU-minutes."]}}